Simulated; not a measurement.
{"formula": "BaSr2Mn2Si4O14", "space_group": "C2", "property": "surface energy and band edges", "of": {"face": "(1 0 0)", "termination": "half a plane of BaMn2, with 2 O at 0.89 Å beneath it as cut"}, "method": {"name": "r²SCAN+U (U = 1.7 eV on Mn) on a slab", "program": "dft", "known_error": "Magnets with a gap are untested, and on ten faces of other crystals ionisation energies were on average 0.8 eV too low in r²SCAN and 0.4 eV off in HSE06, and up to 1.7 and 1.1 too low. No slab in those tests had a U."}, "notes": ["The slab was started in the crystal's magnetic order, and no other was tried at the face.", "The band edges are the crystal's own, and leave out the face's states in the gap.", "The moments are sizes, for each element's outermost atoms, however deep those lie. Each is within a sphere whose radius is about 0.4 of its atom's shortest bond, so a change in that bond at the face changes the value by that alone.", "The cut leaves half of one plane on each side, and a face that ends in a whole plane can have very different values.", "The slab is bare and stoichiometric. A learned potential (PET-OMat) chose its cut and starting positions, from which r²SCAN+U relaxed it, with its middle held. A reconstruction may have been missed.", "The remaining notes are on the crystal's structure and ground state.", "In our tests on oxides, the gap in r²SCAN with a U missed measured ones by 0.5 eV on average, and was about as often too wide as too narrow.", "r²SCAN+U can choose the wrong magnetic order, or give one to a crystal that really has none."], "caution": "Some of these results are doubtful; see the notes after them.", "structure": {"cell": {"a": 14.665, "b": 7.789, "c": 5.165, "beta": 93.33}, "sites": [["Ba", "2a", 0, 0.0032, 0], ["Sr", "4c", 0.2039, 0.3246, 0.9814], ["Mn", "2a", 0, 0.53, 0], ["Mn", "2b", 0, 0.3366, 0.5], ["Si", "4c", 0.1309, 0.6532, 0.462], ["Si", "4c", 0.1742, 0.0303, 0.5141], ["O", "4c", 0.0599, 0.3533, 0.1929], ["O", "4c", 0.0621, 0.7055, 0.221], ["O", "4c", 0.0966, 0.146, 0.6347], ["O", "4c", 0.099, 0.5141, 0.6688], ["O", "4c", 0.1623, 0.8306, 0.6236], ["O", "4c", 0.184, 0.0348, 0.2088], ["O", "4c", 0.2272, 0.5886, 0.3301]], "relaxed_in": "r²SCAN+U (U = 1.7 eV on Mn)", "starting_structure": "a measured one from the Crystallography Open Database", "slab": {"atoms": 138, "thickness_A": 22.0, "surface_cell": {"a": 5.17, "b": 15.58, "gamma": 90.0}}}, "values": {"surface_energy_J_per_m2": 1.55, "ionisation_energy_eV": 4.52, "electron_affinity_eV": 2.44, "gap_at_face_eV": 0.8, "filled_surface_states_above_valence_top_eV": 0.53, "empty_surface_states_below_conduction_bottom_eV": 0.74, "tensile_surface_stress_averaged_over_directions_N_per_m": -0.8, "outer_atoms_move_out_from_slab_middle_A": {"Ba": -0.25, "Mn": -0.49}, "moment_within_spheres_of_topmost_atoms_μB": {"Mn": 3.0}, "their_moment_within_spheres_in_the_crystal_μB": {"Mn": 3.32}}, "ground_state": {"method": "r²SCAN+U", "program": "dft", "energy_above_hull_meV_per_atom": 0, "magnetic_order": "ferromagnetic", "kind_of_order_is_decided_in_this_method": false}, "notes_on_the_results": {"notes": ["A calculation of the band edges in HSE06 failed.", "The cut breaks 14.9 Mn–O (1.86 to 2.31 Å) and 9.9 Ba–O (2.67 to 3.02 Å) bonds per nm², besides 2.5 Ba–O (3.43 Å) contacts, for the two new faces together.", "In the slab's middle, the orbitals that have a U started from the crystal's own filling. Near its faces they went on from a thinner slab's, which had started from that too. The free atoms were slightly shaken. Some or all of the outer Mn ions ended in another filling than the crystal's. The outer ions' other fillings weren't searched, and one may lie lower.", "Another cut of this face, which the learned potential puts about as low or lower, wasn't calculated to the end or failed a check.", "The remaining notes are on the crystal's structure and ground state.", "The magnetic order is undecided, since the lowest states are too close to rank with confidence."]}, "run_times": {"this_property": ["The learned potential PET-OMat, first guess at the structure, which DFT may not use (23 atoms): 11 s on 4 vCPUs (AMD EPYC).", "The learned potential PET-OMat, screening and relaxations of candidate slabs, 6 runs: from 85 s (at most 96 atoms, 1 face) to 10 min (at most 96 atoms, 12 faces) on 16 vCPUs, summing to 38 min.", "r²SCAN+U single point, 34 runs (spin-polarised): from 16 s (23 atoms, 48 k-points) to 17 min (115 atoms, 44 k-points, cell with vacuum) on 16 vCPUs (AMD EPYC), summing to 2.8 h.", "r²SCAN+U single point, 6 runs (spin-polarised, cell with vacuum): from 12 min (115 atoms, 44 k-points) to 62 min (138 atoms, 44 k-points) on 32 vCPUs, summing to 2.4 h.", "r²SCAN+U relaxation in a fixed cell, 13 runs (spin-polarised): from 43 s (23 atoms, 56 k-points, 6 steps) to 18 min (115 atoms, 21 k-points, cell with vacuum, 8 steps) on 16 vCPUs (AMD EPYC), summing to 86 min.", "HSE06 single point with band energies (23 atoms, 30 k-points, bands at 3 k-points, spin-polarised): 90 s on 16 vCPUs (AMD EPYC).", "r²SCAN+U single point with band energies (23 atoms, 30 k-points, bands at 1 k-point, spin-polarised): 35 s on 4 vCPUs (AMD EPYC).", "r²SCAN+U single point with band energies, 2 runs (138 atoms, spin-polarised, cell with vacuum): 10 min (9 k-points, bands at 14 k-points) and 14 min (12 k-points, bands at 22 k-points) on 16 vCPUs (AMD EPYC).", "HSE06 single point, 2 runs (spin-polarised, cell with vacuum): 2.1 h (92 atoms, 4 k-points) and 3.0 h (69 atoms, 8 k-points) on 32 vCPUs (AMD EPYC).", "HSE06 single point, unfinished (92 atoms, 8 k-points, spin-polarised, cell with vacuum): 10 h on 32 vCPUs (AMD EPYC).", "Together these used 643 vCPU-hours.", "These runs were for 9 cuts of its faces together."]}}